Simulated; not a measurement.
{"formula": "Zn2GeS4", "space_group": "I-42m", "property": "Seebeck coefficient against doping and temperature", "of": {"carriers": "electrons"}, "method": {"name": "Boltzmann equation at a constant relaxation time, on r²SCAN's bands with spin–orbit coupling", "program": "The DFT code and BoltzTraP2 26.3.1", "known_error": "In our only tests with gaps over 1 eV in r²SCAN, on three oxides and TiCoSb, whose gaps reach 2.2 eV, it fell short of all 14 measured coefficients, typically by a third."}, "notes": ["BoltzTraP2 interpolated the bands from 261 k-points that symmetry leaves distinct, and misses further points near the edges by about 1 meV.", "Each mass is that of one parabolic band with as many electrons and the same conductivity or Seebeck coefficient.", "The values without an axis are for grains of all orientations side by side.", "While one sign of carrier conducts, the coefficient depends on how the relaxation time changes with energy, and not on its length. The second set of values has scattering in proportion to the density of states, which in doped crystals missed measurements by more, nearly always falling short, and sometimes had the wrong sign.", "Doping only moves the Fermi level in the static crystal's bands, which is crude at 10²¹ per cm³. Phonon drag and polarons are left out, and whether the crystal can be so doped or so heated isn't calculated.", "The remaining notes are on the crystal's structure and ground state.", "The gap in r²SCAN is typically 20 to 30% too narrow, by our tests."], "structure": {"cell": {"a": 5.456, "c": 9.988}, "sites": [["Zn", "4d", 0, 0.5, 0.25], ["Ge", "2a", 0, 0, 0], ["S", "8i", 0.2445, 0.2445, 0.1179]], "relaxed_in": "r²SCAN", "starting_structure": "a calculated one from the Materials Project"}, "values": {"net_doping_per_cm3": [1e+18, 1e+19, 1e+20, 1e+21], "seebeck_coefficient_microvolt_per_K": {"300 K": [-416, -243, -142, -63], "600 K": [-615, -421, -248, -114], "900 K": [-705, -507, -316, -148]}, "seebeck_coefficient_with_scattering_by_density_of_states_microvolt_per_K": {"300 K": [-297, -114, 0, -6], "600 K": [-447, -252, -82, -14], "900 K": [-545, -348, -162, -38]}, "seebeck_coefficient_by_axis_microvolt_per_K": {"a": {"300 K": [-416, -244, -146, -69], "600 K": [-624, -430, -258, -123], "900 K": [-715, -518, -327, -157]}, "c": {"300 K": [-415, -241, -128, -33], "600 K": [-586, -391, -215, -71], "900 K": [-662, -465, -273, -101]}}, "conductivity_over_relaxation_time_1e18_per_ohm_m_s": {"300 K": [0.065, 0.59, 4.2, 25], "600 K": [0.036, 0.36, 3.2, 22], "900 K": [0.025, 0.25, 2.4, 18]}, "conductivity_over_relaxation_time_by_axis_1e18_per_ohm_m_s": {"a": {"300 K": [0.071, 0.65, 4.7, 30], "600 K": [0.041, 0.41, 3.6, 27], "900 K": [0.03, 0.3, 2.9, 23]}, "c": {"300 K": [0.052, 0.48, 3.4, 14], "600 K": [0.026, 0.26, 2.2, 11], "900 K": [0.015, 0.15, 1.4, 8.7]}}, "fermi_level_above_the_conduction_band_bottom_eV": {"300 K": [-0.05, 0.02, 0.1, 0.23], "600 K": [-0.2, -0.08, 0.04, 0.21], "900 K": [-0.4, -0.22, -0.04, 0.17]}, "conductivity_mass_in_electron_masses": {"300 K": [0.44, 0.47, 0.67, 1.1], "600 K": [0.78, 0.79, 0.89, 1.3], "900 K": [1.1, 1.1, 1.2, 1.5]}, "seebeck_mass_in_electron_masses": {"300 K": [0.55, 0.64, 1.2, 2.1], "600 K": [1.3, 1.3, 1.6, 2.1], "900 K": [1.7, 1.7, 1.8, 2.0]}, "highest_power_factor_over_relaxation_time_1e10_W_per_m_K2_s": {"300 K": 11, "600 K": 29, "900 K": 41}, "doping_at_that_power_factor_per_cm3": {"300 K": 4e+20, "600 K": 6e+20, "900 K": 8e+20}, "seebeck_coefficient_at_that_power_factor_microvolt_per_K": {"300 K": -93, "600 K": -138, "900 K": -164}, "with_a_coefficient_of_at_least_100_microvolt_per_K": {"highest_power_factor_over_relaxation_time_1e10_W_per_m_K2_s": {"300 K": 11}, "doping_at_that_power_factor_per_cm3": {"300 K": 3e+20}, "seebeck_coefficient_at_that_power_factor_microvolt_per_K": {"300 K": -100}}, "gap_of_these_bands_eV": 2.94}, "ground_state": {"method": "r²SCAN", "program": "dft", "energy_above_hull_meV_per_atom": 7, "magnetic_order": "none"}, "notes_on_the_results": {"notes": ["The bands have a gap of 2.94 eV, against a gap of 2.95 eV without spin–orbit coupling.", "Within 0.3 eV of their bottom, the conduction bands have minima at Γ (one valley), at the zone-boundary point k = (0, 0, 1) (one valley, 0.07 eV higher) and at the zone-boundary point k = (0.5, 0.5, 0) (2 valleys, 0.12 eV higher). Here k is in the reciprocal axes of the conventional cell. Valleys with a barrier of under 15 meV between them count as one.", "The highest power factor is sought among the dopings of 10¹⁷ to 10²¹ per cm³ that give the coefficient the carriers' own sign, and leave the Fermi level within 0.5 eV of the gap. At 300 K its coefficient is under 100 μV/K in size, so the carriers' own conduction of heat would leave a poor thermoelectric."]}, "run_times": {"this_property": ["r²SCAN+SOC single point with band energies, 3 runs (7 atoms, 75 k-points): from 7 s (bands at 30 k-points) to 19 s (bands at 130 k-points) on 16 vCPUs (AMD EPYC), summing to 42 s.", "BoltzTraP2, band interpolation and Boltzmann transport (7 atoms, 16 bands, 261 irreducible k-points): 8 s on 4 vCPUs (AMD EPYC).", "BoltzTraP2, band interpolation and search for valleys (7 atoms, 16 bands, 261 irreducible k-points): 4 s on 4 vCPUs (AMD EPYC).", "Together these used 12 vCPU-minutes."]}}